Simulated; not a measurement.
{"title": "Electromigration: the electrons' wind on Rh as it jumps into a vacancy of Rh", "method": "Plane-wave PAW DFT, at 570 eV with a Fermi–Dirac smearing of 0.1 eV and no spin–orbit coupling, in a cell of 64 sites at the cold lattice. r²SCAN relaxed this named jump's ends, from shaken starts, and its path, by a nudged elastic band of five images, and searched its start and top for lower electronic states. Other routes through the crystal weren't searched here. On a spline through that band, and with no further relaxation, 9 images (half of them by symmetry) gave self-consistent Hamiltonians on 5×5×5 k-points, which the program projected on s, p and d orbitals on 2×2×2. The highest energy is that of a parabola through the top three. The wind is from our own script, and not from that program. It sets each Hamiltonian into the infinite crystal, solves for the scattered waves at the Fermi level (broadened by 0.06 eV) to all orders, fills them as a current would with one relaxation time for all, and sums their work on the atom and its yielding neighbours. Between images it interpolates the Hamiltonians by a cubic, and takes more points of that wherever the force peaks. PBEsol, RPBE and LAK take the same path, scaled to each one's own volume of the crystal, and start from the same spin state. This is a jump in the bulk, whereas atoms in a thin line mostly move along its boundaries and faces. LAK's energies aren't given.", "our tests": "From cells of 64 sites to ones of 108 or 125, r²SCAN's K changed by 1 to 11% for the own atoms of Al, Cu and Mo, by 9 µΩ·cm (over half of a value near zero) for Rh's, and by 40% for Ni in NiAl. From about 100 sites to twice as many, it changed by 7% for that jump and by 4% for one of Al in CuAl2. Twice as many images changed it by 2% or less for Mn in Cu and Nb in Al3Nb, by 3 and 12 µΩ·cm (17% and nearly all, of values near zero) for Ir in IrAl and Rh in RhSi, and by 6 to 48% for Co in Cu, Rh, Ir, W and Co2Si, whose electronic state seems to switch on the way. A band of 11 images changed it by at most 5% in five crooked jumps, and twice the broadening raised Mo's by 11%. On unrelaxed jumps in PBEsol, a rough second route through the program's own linear response gave the force at the top within about 15% in Cu and Al and 35% in Mo. The single relaxation time is untested, and matters most where electrons and holes nearly cancel.", "lab check": "This method missed its lab check. Against 14 firmly measured effective charges times resistivities, nearly all in noble or simple metals, the main method had the wrong sign in 1 (sodium, whose cold cell distorted), and erred by a factor of 1.7 on average, with a wrong sign counted as tenfold. Against 14 less certain ones it had the wrong sign in 4, and the factor was 3.3. In transition metals its sign was wrong in 3 of 4. Most measurements include the direct force, and laboratories differ severalfold. We found none for Ru, Mo, Rh, Ir, W or a compound.", "host": {"formula": "Rh", "structure": "fcc", "space group": "Fm-3m (225)", "a, b and c in r²SCAN, Å": [3.802, 3.802, 3.802]}, "jump": {"sites": "from the Rh site to another", "length, Å": 2.69, "in units of a, b and c": [0.0, 0.5, 0.5]}, "result": {"about": "K is the current's work over the whole jump, divided by the jump's length, the charge e and the current density. It's negative where the atom is pushed along the electrons' flow, towards the anode, and K over the metal's resistivity is the wind's part of this jump's effective charge Z*. The field's direct force isn't in it. An element's measured Z* combines all the jumps that carry it through the crystal, and a solute's also has the flow of vacancies around it.", "the wind's coefficient K, in µΩ·cm, for a current along the jump": {"r²SCAN": -16, "PBEsol": -10, "RPBE": -11, "LAK": -24}, "K with the Fermi level 0.05 eV lower and higher, in r²SCAN": [-15, -17], "direction": "The direction is uncertain, as a value lies within 20 µΩ·cm of zero or changes sign with the Fermi level. K's real sign may be the opposite, since this method often had the wrong sign against the few, uncertain measurements in transition metals.", "the size of its mean force at 10 MA/cm², in r²SCAN, eV/µm": 0.016, "the highest energy over the start, with no current, eV": {"r²SCAN": 1.83, "PBEsol": 1.96, "RPBE": 1.69}, "rates": {"about": "The common logarithm of (kT/h) exp(−E/kT), per second, for this jump once the vacancy is there, with the highest energy as E. The prefactor is assumed, so it may be a power of ten or two off. In our tests, larger cells changed such barriers by up to 7%, or by up to about 2.5 powers of ten at 105 °C.", "105 °C": {"r²SCAN": -11.5, "PBEsol": -13.2, "RPBE": -9.6}, "400 °C": {"r²SCAN": -0.6, "PBEsol": -1.5, "RPBE": 0.5}}}, "along the path, in r²SCAN": {"the atom's progress along the jump at each image, Å": [0.02, 0.31, 0.64, 0.99, 1.34, 1.7, 2.05, 2.38, 2.66], "energy at each image, eV": [0.0, 0.25, 0.89, 1.59, 1.83, 1.59, 0.89, 0.25, 0.0], "K in each stretch between images, µΩ·cm": [-88, -42, 27, 23, 23, 27, -42, -88], "its nearest atoms in r²SCAN, Å": {"at the start": ["4 Rh at 2.67", "2 Rh at 2.68", "4 Rh at 2.70", "1 Rh at 2.71"], "at the top": ["4 Rh at 2.48", "2 Rh at 2.90", "2 Rh at 2.91"]}, "the whole defect's resistivity, µΩ·cm per at.%": {"by our script, with Ziman's formula, along the jump": {"at the start": 3.24, "at the middle image": 5.65}, "at the start, as a mean over directions": {"by that formula": 3.24, "by the program's own solver, in r²SCAN": 3.23}}}, "series": ["The electrons' wind on the host atoms in conductors for wiring", "The electrons' wind on atoms that jump 2.69 Å into a vacancy of Rh"], "structures, in r²SCAN": {"crystal": {"primitive vectors, Å": [[0.0, 1.9011, 1.9011], [1.9011, 0.0, 1.9011], [1.9011, 1.9011, 0.0]], "atoms, Å": ["Rh 0 0 0"], "supercell, in primitive vectors": [[4, 0, 0], [0, 4, 0], [0, 0, 4]]}, "the jump's two sites, Å": [[0.0, 0.0, 0.0], [0.0, 1.9011, 1.9011]], "the atom and its nearest at the start, from its first site": ["Rh 0 0.017 0.017", "Rh 1.885 1.901 0.017", "Rh -1.884 0.018 1.902", "Rh -1.884 1.902 0.018", "Rh 1.885 0.017 1.902", "Rh 0 -1.882 1.902", "Rh 0 1.902 -1.882", "Rh -1.9 0.001 -1.896", "Rh -1.901 -1.896 0.001", "Rh 1.901 0.001 -1.896", "Rh 1.901 -1.896 0.001", "Rh 0 -1.9 -1.9", "Rh 0 0.018 3.787", "Rh 0 3.786 0.017", "Rh -3.798 0.002 0.001", "Rh 3.798 0.001 0.001", "Rh 0 -3.8 0", "Rh 0 -0.001 -3.8"], "the atom and its nearest at the top, from its first site": ["Rh 0 0.951 0.95", "Rh 2.061 1.931 -0.03", "Rh 2.061 -0.031 1.931", "Rh -2.061 -0.03 1.932", "Rh -2.061 1.932 -0.029", "Rh 0 1.86 -1.808", "Rh 0 0.042 3.709", "Rh 0.001 3.71 0.041", "Rh -0.001 -1.809 1.86", "Rh -1.888 -1.865 -0.002", "Rh -1.888 -0.002 -1.865", "Rh 1.888 3.766 1.903", "Rh 1.888 1.903 3.766", "Rh 1.888 -1.865 -0.002", "Rh -1.888 3.766 1.903", "Rh 1.889 -0.003 -1.866", "Rh -1.889 1.904 3.767", "Rh 0 3.772 3.772", "Rh 0 -1.871 -1.871"]}, "run_times": ["r²SCAN relaxation of the perfect crystal (1 atoms): 4 s on 8 vCPUs (AMD EPYC).", "r²SCAN relaxations and nudged elastic band in the DFT code (63 atoms): 2,350 s on 16 vCPUs (AMD EPYC).", "r²SCAN single points along a jump, with their models in local orbitals, in the DFT code (63 atoms): 1,385 s on 16 vCPUs (Intel Xeon).", "PBEsol stresses of the perfect crystal, for its volume, in the DFT code (1 atoms): 6 s on 8 vCPUs (AMD EPYC).", "PBEsol single points along a jump, with their models in local orbitals, in the DFT code (63 atoms): 1,006 s on 16 vCPUs (Intel Xeon).", "RPBE stresses of the perfect crystal, for its volume, in the DFT code (1 atoms): 6 s on 8 vCPUs (AMD EPYC).", "RPBE single points along a jump, with their models in local orbitals, in the DFT code (63 atoms): 1,256 s on 16 vCPUs (AMD EPYC).", "LAK stresses of the perfect crystal, for its volume, in the DFT code (1 atoms): 7 s on 8 vCPUs (AMD EPYC).", "LAK single points along a jump, with their models in local orbitals, in the DFT code (63 atoms): 2,490 s on 16 vCPUs (Intel Xeon).", "r²SCAN residual resistivity in the DFT code (63 atoms): 106 s on 16 vCPUs (AMD EPYC)."]}